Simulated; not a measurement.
{"formula": "K5NaO2Se", "space_group": "P4/mmm", "property": "relaxed structure and formation energy", "method": {"name": "r²SCAN+rVV10", "program": "dft"}, "notes": ["A learned potential took the relaxation's first steps, and DFT finished it. No distortion of lower symmetry was looked for, except any that an order of spins or orbitals brings, so the crystal may be unstable against one.", "The hull is built from a list of measured and predicted phases of these elements, in the same method. Most of those were relaxed by a learned potential and then loosely by DFT, which in a few left the potential's cell as it was.", "A label such as K1 counts that element's sites, in the structure's order.", "The formation energy is relative to bcc K, bcc Na, O₂ molecules and trigonal Se.", "Our list of phases has no other structure of this formula, so none was compared."], "caution": "Some of these results are doubtful; see the notes after them.", "structure": {"cell": {"a": 5.143, "c": 9.866}, "sites": [["K", "1a", 0, 0, 0], ["K", "4i", 0, 0.5, 0.2253], ["Na", "1b", 0, 0, 0.5], ["O", "2g", 0, 0, 0.2807], ["Se", "1c", 0.5, 0.5, 0]], "relaxed_in": "r²SCAN+rVV10", "before_relaxation": {"source": "a calculated one from the Alexandria database", "space_group": "P4/mmm", "cell": {"a": 5.245, "c": 10.016}, "sites": [["K", "1a", 0, 0, 0], ["K", "4i", 0, 0.5, 0.2272], ["Na", "1b", 0, 0, 0.5], ["O", "2g", 0, 0, 0.2809], ["Se", "1c", 0.5, 0.5, 0]]}}, "values": {"formation_energy_eV_per_atom": -1.222, "energy_above_hull_meV_per_atom": 50, "cohesive_energy_eV_per_atom": 2.79, "band_gap_eV": 1.04, "gap_is_direct": true, "least_direct_gap_eV": 1.04, "density_g_per_cm3": 2.1, "volume_Å3_per_atom": 28.99, "magnetic_order": "none", "dimensions_of_bonding": 3, "is_polar": false, "nearest_neighbours_Å": {"Na–O": 2.16, "K–O": 2.63, "K–Se": 3.4}, "neighbours": {"K1": "2 O at 2.77 Å (180° apart), 8 K at 3.40 Å and 4 Se at 3.64 Å [KO₂Se₄ octahedron]", "K2": "2 O at 2.63 Å (156° apart), 2 K at 3.40 Å and 2 Se at 3.40 Å [KO₂Se₂, with angles of 98 and 156°]", "Na": "2 O at 2.16 Å (180° apart)", "O": "1 Na at 2.16 Å and 5 K (4 at 2.63 and 1 at 2.77 Å) [ONaK₅ octahedron, angles 78 to 102°]", "Se": "12 K (8 at 3.40 and 4 at 3.64 Å) [SeK₁₂ cuboctahedron]"}, "shortest_distances_of_other_pairs_Å": {"K–Na": 3.74}, "lowest_mixture_of_other_formulas": [{"formula": "K6OSe2", "space_group": "P-3m1", "share_of_atoms": 0.5, "formation_energy_eV_per_atom": -1.269, "structure_is_from": "Alexandria"}, {"formula": "KNaO", "space_group": "P4/nmm", "share_of_atoms": 0.333, "formation_energy_eV_per_atom": -1.304, "structure_is_from": "the Materials Project"}, {"formula": "K2O", "space_group": "Fm-3m", "share_of_atoms": 0.167, "formation_energy_eV_per_atom": -1.214, "structure_is_from": "the Materials Project"}], "energy_above_that_mixture_meV_per_atom": 50}, "notes_on_the_results": {"notes": ["No moments survive from a start with parallel spins.", "The band gap is direct, at Γ. The valence bands are as high at Z, to within 0.01 eV.", "At its size, the gap in r²SCAN+rVV10 is typically 20 to 40% too narrow, by our tests, and can be under half the real one."], "on_the_method": {"known_error": "On compounds with a large volume per atom in our tests, it missed measured formation enthalpies by 0.06 eV per atom and volumes by 1.7% on average. Its competing phases and elements may have used any of our builds. Put on one zero, their energies agreed within 0.13 meV per atom in nine of ten, but about one magnetic run in fifty ended in another state."}}, "run_times": {"relaxation_and_ground_state": ["The learned potential PET-MAD, first guess at the structure, which DFT may not use (9 atoms): 12 s on 4 vCPUs (AMD EPYC).", "r²SCAN+rVV10 single point, 2 runs (9 atoms): 15 s (150 k-points) and 17 s (75 k-points, spin-polarised) on 4 vCPUs (Intel Xeon).", "r²SCAN+rVV10 relaxation (9 atoms, 75 k-points, 5 steps): 10 s on 4 vCPUs (Intel Xeon).", "r²SCAN+rVV10 single point with band energies, 2 runs (9 atoms, 75 k-points): 12 s (bands at 13 k-points) and 14 s (bands at 44 k-points) on 4 vCPUs (Intel Xeon).", "Together these used 5.3 vCPU-minutes."]}}